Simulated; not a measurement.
{"formula": "TlAcSn2Cl8", "space_group": "P-1", "property": "orbital make-up of the electronic states", "method": {"name": "r²SCAN+rVV10, with Löwdin's projections of the states", "program": "our DFT code", "known_error": "In our tests on 61 crystals, our DFT code and VASP agreed within 0.05 eV on a centre and 1 point on a share nine times in ten, but another choice of orbitals often changes a share by 10 to 60% of itself, and typically moves a centre by 0.1 eV, or by 0.3 for an early metal's d and 0.7 for a metal's p."}, "notes": ["Our DFT code projects the states on free atoms' orbitals, made orthogonal by Löwdin's method, and our own script averages over energy, so counts and shares are approximate.", "A shell's centre is the mean energy of the middle 80% of its filled states, over all its element's atoms, and its marks are the means around their 10% and 90% points. Its count includes its share of the bonds, so a formally empty shell has one too.", "Energies are from the valence-band top, and states are counted down to −12 eV, or −17 for Tl 6s, Tl 6p, Ac 6d, Sn 5s, Sn 5p and Cl 3p. A shell may have gaps between its marks, so its centre is a mean and needn't be a level. Weight in a distant band can pull a mark far out, and the centre too.", "The shares of the highest filled and the lowest empty state are means over any states that are degenerate with them. Those within 0.3 eV can differ, since a flatter band nearby can outweigh that state.", "The rest of the states lies in shells that aren't named, such as most elements' outer s, or in no orbital, as between the atoms. Most metals' empty p shells aren't projected on, so their neighbours' counts and shares take in part of that weight.", "The d shell of Ac is wide enough to take in part of the neighbours' states, so its weight in the filled states can be too high.", "The f shell of Ac is empty in the free atom, so its count is mixed in from other states, and its weight in the filled states depends much on the projection.", "These states are calculated without spin–orbit coupling, which would split Sn 5p and Tl 6p.", "The remaining notes are on the crystal's structure and ground state.", "Without spin–orbit coupling, the gap in r²SCAN+rVV10 of a halide of Tl or Pb is typically about 10% too narrow.", "With spin–orbit coupling a gap in r²SCAN+rVV10 is usually too narrow, so it needn't be nearer the real one than the gap without."], "caution": "The crystal's structure or ground state is in some doubt; see the notes after the results.", "structure": {"cell": {"a": 6.044, "b": 7.24, "c": 9.428, "alpha": 60.4, "beta": 66.94, "gamma": 84.47}, "sites": [["Tl", "1a", 0, 0, 0], ["Ac", "1b", 0, 0, 0.5], ["Sn", "2i", 0.5522, 0.5589, 0.2194], ["Cl", "2i", 0.3222, 0.9319, 0.2144], ["Cl", "2i", 0.3005, 0.826, 0.7133], ["Cl", "2i", 0.2462, 0.3523, 0.5398], ["Cl", "2i", 0.2072, 0.4546, 0.1681]], "relaxed_in": "r²SCAN+rVV10", "starting_structure": "a calculated one from the Alexandria database"}, "values": {"filled_shells": {"Tl 6s": {"electrons_per_atom": 1.9, "centre_eV": -3.49, "lower_mark_eV": -5.0, "upper_mark_eV": -0.8}, "Tl 6p": {"electrons_per_atom": 0.8, "centre_eV": null, "lower_mark_eV": null, "upper_mark_eV": -1.0}, "Ac 6d": {"electrons_per_atom": 1.5, "centre_eV": null, "lower_mark_eV": null, "upper_mark_eV": -1.6}, "Ac 5f": {"electrons_per_atom": 0.4, "centre_eV": -2.23, "lower_mark_eV": -4.5, "upper_mark_eV": -1.0}, "Sn 5s": {"electrons_per_atom": 1.8, "centre_eV": -4.33, "lower_mark_eV": -8.0, "upper_mark_eV": -0.2}, "Sn 5p": {"electrons_per_atom": 1.5, "centre_eV": null, "lower_mark_eV": null, "upper_mark_eV": -0.7}, "Cl 3p": {"electrons_per_atom": 5.4, "centre_eV": -2.22, "lower_mark_eV": -4.0, "upper_mark_eV": -1.0}}, "shares_within_0.3_eV_of_the_valence_band_top_percent": {"Cl 3p": 56, "Sn 5s": 28, "Sn 5p": 9, "Tl 6s": 4, "Ac 6d": 1, "Tl 6p": 1, "Ac 5f": 1, "the rest": 1}, "shares_within_0.3_eV_of_the_conduction_band_bottom_percent": {"Tl 6p": 38, "Sn 5p": 26, "Cl 3p": 12, "Sn 5s": 11, "Ac 6d": 4, "Ac 5f": 1, "the rest": 10}, "shares_of_the_highest_filled_state_percent": {"Cl 3p": 50, "Sn 5s": 34, "Tl 6s": 7, "Sn 5p": 6, "Ac 5f": 2, "the rest": 1}, "shares_of_the_lowest_empty_state_percent": {"Tl 6p": 36, "Sn 5p": 26, "Cl 3p": 11, "Sn 5s": 11, "Ac 6d": 4, "Ac 5f": 1, "the rest": 11}}, "ground_state": {"method": "r²SCAN+rVV10", "program": "our DFT code", "energy_above_hull_meV_per_atom": 68, "magnetic_order": "none"}, "notes_on_the_results": {"notes": ["Part of Tl 6p lies far down, among the s bands, which pull its lower mark down to −14.9 eV, and can pull its centre too, which comes out at −4.69 eV, so neither is given as a value.", "Part of Ac 6d lies far down, among the s bands, which pull its lower mark down to −14.5 eV, and can pull its centre too, which comes out at −5.23 eV, so neither is given as a value.", "Part of Sn 5p lies far down, among the s bands, which pull its lower mark down to −14.7 eV, and can pull its centre too, which comes out at −4.49 eV, so neither is given as a value.", "The remaining notes are on the crystal's structure and ground state.", "The crystal's relaxation moved far from the starting structure."]}, "run_times": {"this_property": ["Our DFT code, r²SCAN+rVV10 single point with density of states (12 atoms, 80 k-points, 720-point k-mesh for the density of states): 72 s on 16 vCPUs (Intel Xeon)."]}}